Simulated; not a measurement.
{"series": "Responses to fields and strains: ZrO2 with 2 Sn on cation sites, in a cell of 32 formula units, as a (111) film", "what_changes": "the strain", "about": "These values are gathered from the members' own records, and the series may have further members that aren't given here. A pair of members is compared in the methods that have both. The methods disagree on it if two put it in opposite orders, each by more than any stated margin, and it's otherwise too close to tell if one is within that margin. Signs are counted likewise. A percentage is null where the mean size is within the margin. Agreement between methods doesn't show that they're right.", "quantities": [{"quantity": "the polar phase's static permittivity normal to the film", "methods_and_checks": ["DFT, for one domain at 0 K, from structures that the learned potential PET-MAD proposed. Each functional has its own relaxations. Against measurements, the static permittivity of stress-free cells in r²SCAN+rVV10 had errors of −31 to +145% (8 values) in HfO2 and its alloys and −11 to +27% (6 values) in ZrO2 and its alloys."], "members": [{"member": "-2%", "r²SCAN+rVV10": 24.4, "r²SCAN": 25.2, "PBEsol": 25.8, "LDA": 24.0}, {"member": "0%", "r²SCAN+rVV10": 24.4, "r²SCAN": 25.2, "PBEsol": 25.7, "LDA": 24.0}, {"member": "2%", "r²SCAN+rVV10": 26.0, "r²SCAN": 27.2, "PBEsol": 27.3, "LDA": 25.4}], "agreement": {"margin": 0.3, "all methods": {"on_each_member's_sign": {"agree": 3, "disagree": 0}, "on_each_pair's_order": {"agree": 2, "disagree": 0, "too_close_to_tell": 1}}, "r²SCAN against r²SCAN+rVV10": {"on_each_member's_sign": {"agree": 3, "disagree": 0}, "on_each_pair's_order": {"agree": 2, "disagree": 0, "too_close_to_tell": 1}, "mean_difference": 0.933, "mean_absolute_difference_as_percent_of_the_mean_size": 3.7, "mean_absolute_difference_in_changes_between_members_as_percent_of_their_mean_size": 25.0}, "PBEsol against r²SCAN+rVV10": {"on_each_member's_sign": {"agree": 3, "disagree": 0}, "on_each_pair's_order": {"agree": 2, "disagree": 0, "too_close_to_tell": 1}, "mean_difference": 1.33, "mean_absolute_difference_as_percent_of_the_mean_size": 5.3, "mean_absolute_difference_in_changes_between_members_as_percent_of_their_mean_size": 6.3}, "LDA against r²SCAN+rVV10": {"on_each_member's_sign": {"agree": 3, "disagree": 0}, "on_each_pair's_order": {"agree": 2, "disagree": 0, "too_close_to_tell": 1}, "mean_difference": -0.467, "mean_absolute_difference_as_percent_of_the_mean_size": 1.9, "mean_absolute_difference_in_changes_between_members_as_percent_of_their_mean_size": 12.5}}}, {"quantity": "the polar phase's e33, in C/m²", "methods_and_checks": ["DFT, for one domain at 0 K, from structures that the learned potential PET-MAD proposed. Each functional has its own relaxations. Signs are for an axis along the polarisation, as counted from the fluorite structure. This quantity wasn't checked against measurements in HfO2 or ZrO2."], "members": [{"member": "-2%", "r²SCAN+rVV10": -2.32, "r²SCAN": -2.12, "PBEsol": -2.19, "LDA": -2.47}, {"member": "0%", "r²SCAN+rVV10": -2.09, "r²SCAN": -2.06, "PBEsol": -1.92, "LDA": -2.01}, {"member": "2%", "r²SCAN+rVV10": -2.06, "r²SCAN": -2.01, "PBEsol": -1.97, "LDA": -2.1}], "agreement": {"margin": 0.015, "all methods": {"on_each_member's_sign": {"agree": 3, "disagree": 0}, "on_each_pair's_order": {"agree": 2, "disagree": 1}}, "r²SCAN against r²SCAN+rVV10": {"on_each_member's_sign": {"agree": 3, "disagree": 0}, "on_each_pair's_order": {"agree": 3, "disagree": 0}, "mean_difference": 0.0933, "mean_absolute_difference_as_percent_of_the_mean_size": 4.3, "mean_absolute_difference_in_changes_between_members_as_percent_of_their_mean_size": 65.4}, "PBEsol against r²SCAN+rVV10": {"on_each_member's_sign": {"agree": 3, "disagree": 0}, "on_each_pair's_order": {"agree": 2, "disagree": 1}, "mean_difference": 0.13, "mean_absolute_difference_as_percent_of_the_mean_size": 6.0, "mean_absolute_difference_in_changes_between_members_as_percent_of_their_mean_size": 30.8}, "LDA against r²SCAN+rVV10": {"on_each_member's_sign": {"agree": 3, "disagree": 0}, "on_each_pair's_order": {"agree": 2, "disagree": 1}, "mean_difference": -0.0367, "mean_absolute_difference_as_percent_of_the_mean_size": 4.2, "mean_absolute_difference_in_changes_between_members_as_percent_of_their_mean_size": 88.5}}}, {"quantity": "the polar phase's d33 with its plane clamped, in pm/V", "methods_and_checks": ["DFT, for one domain at 0 K, from structures that the learned potential PET-MAD proposed. Each functional has its own relaxations. Signs are for an axis along the polarisation, as counted from the fluorite structure. This quantity wasn't checked against measurements in HfO2 or ZrO2."], "members": [{"member": "-2%", "r²SCAN+rVV10": -3.55, "r²SCAN": -3.91, "PBEsol": -3.5, "LDA": -3.12}, {"member": "0%", "r²SCAN+rVV10": -2.83, "r²SCAN": -3.4, "PBEsol": -2.59, "LDA": -2.06}, {"member": "2%", "r²SCAN+rVV10": -1.61, "r²SCAN": -1.73, "PBEsol": -1.33, "LDA": -0.86}], "agreement": {"margin": 0.05, "all methods": {"on_each_member's_sign": {"agree": 3, "disagree": 0}, "on_each_pair's_order": {"agree": 3, "disagree": 0}}, "r²SCAN against r²SCAN+rVV10": {"on_each_member's_sign": {"agree": 3, "disagree": 0}, "on_each_pair's_order": {"agree": 3, "disagree": 0}, "mean_difference": -0.35, "mean_absolute_difference_as_percent_of_the_mean_size": 13.1, "mean_absolute_difference_in_changes_between_members_as_percent_of_their_mean_size": 23.2}, "PBEsol against r²SCAN+rVV10": {"on_each_member's_sign": {"agree": 3, "disagree": 0}, "on_each_pair's_order": {"agree": 3, "disagree": 0}, "mean_difference": 0.19, "mean_absolute_difference_as_percent_of_the_mean_size": 7.1, "mean_absolute_difference_in_changes_between_members_as_percent_of_their_mean_size": 11.9}, "LDA against r²SCAN+rVV10": {"on_each_member's_sign": {"agree": 3, "disagree": 0}, "on_each_pair's_order": {"agree": 3, "disagree": 0}, "mean_difference": 0.65, "mean_absolute_difference_as_percent_of_the_mean_size": 24.4, "mean_absolute_difference_in_changes_between_members_as_percent_of_their_mean_size": 17.5}}}, {"quantity": "the tetragonal phase's static permittivity normal to the film, with its fourfold axis at about 55° to the film's normal", "methods_and_checks": ["DFT, for one domain at 0 K, from structures that the learned potential PET-MAD proposed. Each functional has its own relaxations. Against measurements, the static permittivity of stress-free cells in r²SCAN+rVV10 had errors of −31 to +145% (8 values) in HfO2 and its alloys and −11 to +27% (6 values) in ZrO2 and its alloys."], "members": [{"member": "-2%", "note": "In r²SCAN and PBEsol the tetragonal cell has distorted with the cell's own period, and only 0 to 40% of the Hf and Zr that could have eight bonds keep them. That can halve its permittivity. The other methods are in a less distorted form.", "r²SCAN+rVV10": 72.1, "r²SCAN": 72.5, "PBEsol": 18.3, "LDA": 59.9}, {"member": "0%", "r²SCAN+rVV10": 55.6, "r²SCAN": 66.5, "PBEsol": 59.9, "LDA": 56.2}, {"member": "2%", "note": "In every method the tetragonal cell has distorted with the cell's own period, and only 60 to 70% of the Hf and Zr that could have eight bonds keep them. That can halve its permittivity.", "r²SCAN+rVV10": 30.3, "r²SCAN": 31.0, "PBEsol": 31.5, "LDA": 28.9}], "agreement": {"margin": 0.6, "all methods": {"on_each_member's_sign": {"agree": 3, "disagree": 0}, "on_each_pair's_order": {"agree": 1, "disagree": 2}}, "r²SCAN against r²SCAN+rVV10": {"on_each_member's_sign": {"agree": 3, "disagree": 0}, "on_each_pair's_order": {"agree": 3, "disagree": 0}, "mean_difference": 4.0, "mean_absolute_difference_as_percent_of_the_mean_size": 7.6, "mean_absolute_difference_in_changes_between_members_as_percent_of_their_mean_size": 25.1}, "PBEsol against r²SCAN+rVV10": {"on_each_member's_sign": {"agree": 3, "disagree": 0}, "on_each_pair's_order": {"agree": 1, "disagree": 2}, "mean_difference": -16.1, "mean_absolute_difference_as_percent_of_the_mean_size": 37.5, "mean_absolute_difference_in_changes_between_members_as_percent_of_their_mean_size": 139.0}, "LDA against r²SCAN+rVV10": {"on_each_member's_sign": {"agree": 3, "disagree": 0}, "on_each_pair's_order": {"agree": 3, "disagree": 0}, "mean_difference": -4.33, "mean_absolute_difference_as_percent_of_the_mean_size": 9.0, "mean_absolute_difference_in_changes_between_members_as_percent_of_their_mean_size": 30.6}}}, {"quantity": "the monoclinic phase's static permittivity normal to the film, with its long axis (when stress-free) at about 55° to the film's normal, its twofold axis at about 55° to the film's normal and the normal within its acute angle", "methods_and_checks": ["DFT, for one domain at 0 K, from structures that the learned potential PET-MAD proposed. Each functional has its own relaxations. Against measurements, the static permittivity of stress-free cells in r²SCAN+rVV10 had errors of −31 to +145% (8 values) in HfO2 and its alloys and −11 to +27% (6 values) in ZrO2 and its alloys."], "members": [{"member": "-2%", "note": "In every method the monoclinic cell lies 38 to 44% of the way from the pure phase to the tetragonal phase, so its permittivity can be far from an undistorted one's.", "r²SCAN+rVV10": 21.0, "r²SCAN": 20.9, "PBEsol": 21.7}, {"member": "0%", "note": "In every method the monoclinic cell lies 32 to 37% of the way from the pure phase to the tetragonal phase, so its permittivity can be far from an undistorted one's.", "r²SCAN+rVV10": 22.4, "r²SCAN": 22.4, "PBEsol": 22.9, "LDA": 22.4}], "agreement": {"margin": 0.2, "all methods": {"on_each_member's_sign": {"agree": 2, "disagree": 0}, "on_each_pair's_order": {"agree": 1, "disagree": 0}}, "r²SCAN against r²SCAN+rVV10": {"on_each_member's_sign": {"agree": 2, "disagree": 0}, "on_each_pair's_order": {"agree": 1, "disagree": 0}, "mean_difference": -0.05, "mean_absolute_difference_as_percent_of_the_mean_size": 0.2, "mean_absolute_difference_in_changes_between_members_as_percent_of_their_mean_size": 7.1}, "PBEsol against r²SCAN+rVV10": {"on_each_member's_sign": {"agree": 2, "disagree": 0}, "on_each_pair's_order": {"agree": 1, "disagree": 0}, "mean_difference": 0.6, "mean_absolute_difference_as_percent_of_the_mean_size": 2.8, "mean_absolute_difference_in_changes_between_members_as_percent_of_their_mean_size": 14.3}}}]}